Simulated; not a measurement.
{"formula": "Ti5Sn3O", "space_group": "P6_3/mcm", "property": "relaxed structure and formation energy", "method": {"name": "r²SCAN", "program": "dft", "known_error": "On alloys and other crystals with few anions or none in our tests, it missed measured formation enthalpies by 0.05 eV per atom and volumes by 1.5% on average. Its competing phases and elements may have used one too. Put on one zero, their energies agreed within 0.13 meV per atom in nine of ten, but about one magnetic run in fifty ended in another state."}, "notes": ["A learned potential took the relaxation's first steps, and DFT finished it. No distortion of lower symmetry was looked for, except any that an order of spins or orbitals brings, so the crystal may be unstable against one.", "The values with spin–orbit coupling rest on a further run, with no atom moved. All the others leave it out.", "The hull is built from a list of measured and predicted phases of these elements, in the same method. Most of those were relaxed by a learned potential and then loosely by DFT, which in a few left the potential's cell as it was.", "In our tests the cohesive energies of 22 transition metals missed by 0.4 eV per atom on average, and a compound carries its elements' errors in proportion.", "The states at the Fermi level are averaged over about 0.1 eV.", "A label such as Ti1 counts that element's sites, in the structure's order.", "The formation energy is relative to ω-Ti (lower in r²SCAN than its usual form), grey Sn and O₂ molecules.", "Our list of phases has no other structure of this formula, so none was compared."], "values": {"formation_energy_eV_per_atom": -0.92, "energy_above_hull_meV_per_atom": 13, "cohesive_energy_eV_per_atom": 4.93, "band_gap_eV": 0.0, "states_at_fermi_level_per_eV_per_atom": 0.61, "unenhanced_sommerfeld_coefficient_mJ_per_K2_per_mol_of_atoms": 1.44, "density_g_per_cm3": 6.78, "volume_Å3_per_atom": 16.63, "magnetic_order": "none", "formation_energy_with_spin_orbit_eV_per_atom": -0.921, "band_gap_with_spin_orbit_eV": 0.0, "states_at_fermi_level_with_spin_orbit_per_eV_per_atom": 0.61, "dimensions_of_bonding": 3, "is_polar": false, "nearest_neighbours_Å": {"Ti–O": 2.22, "Ti–Ti": 2.7, "Ti–Sn": 2.78}, "neighbours": {"Ti1": "8 Ti (2 at 2.70 and 6 at 3.49 Å) and 6 Sn at 2.78 Å", "Ti2": "2 O at 2.22 Å (75° apart), 5 Sn (2 at 2.80, 1 at 3.01 and 2 at 3.07 Å) and 10 Ti (2 at 3.06, 4 at 3.22 and 4 at 3.49 Å)", "Sn": "9 Ti at 2.78 to 3.07 Å and 2 Sn at 3.10 Å", "O": "6 Ti at 2.22 Å [OTi₆ octahedron]"}, "lowest_mixture_of_other_formulas": [{"formula": "Ti6Sn5", "space_group": "P6_3/mmc", "share_of_atoms": 0.658, "formation_energy_eV_per_atom": -0.397, "structure_is_from": "the Materials Project"}, {"formula": "TiO", "space_group": "P-62m", "share_of_atoms": 0.188, "formation_energy_eV_per_atom": -2.804, "structure_is_from": "the Materials Project"}, {"formula": "Ti6Sn2O", "space_group": "P-3m1", "share_of_atoms": 0.154, "formation_energy_eV_per_atom": -0.942, "structure_is_by_analogy": true}], "energy_above_that_mixture_meV_per_atom": 13}, "structure": {"cell": {"a": 8.007, "c": 5.391}, "sites": [["Ti", "4d", "1/3", "2/3", 0], ["Ti", "6g", 0.2205, 0, 0.25], ["Sn", "6g", 0.5962, 0, 0.25], ["O", "2b", 0, 0, 0]], "relaxed_in": "r²SCAN", "before_relaxation": {"source": "a calculated one from the Alexandria database", "space_group": "P6_3/mcm", "cell": {"a": 8.05, "c": 5.427}, "sites": [["Ti", "4d", "1/3", "2/3", 0], ["Ti", "6g", 0.2191, 0, 0.25], ["Sn", "6g", 0.5964, 0, 0.25], ["O", "2b", 0, 0, 0]]}}, "notes_on_the_results": {"notes": ["The relaxed crystal is itself among the listed phases, one built by analogy.", "No lower state came from starting with parallel or opposed spins."]}, "run_times": {"relaxation_and_ground_state": ["The learned potential PET-MAD, first guess at the structure, which DFT may not use (18 atoms): 12 s on 4 vCPUs (AMD EPYC).", "r²SCAN single point, 11 runs (18 atoms): from 7 s (200 k-points, light settings) to 90 s (175 k-points, spin-polarised, light settings) on 4 vCPUs, summing to 7.0 min.", "r²SCAN single point (36 atoms, 126 k-points, spin-polarised, light settings): 69 s on 16 vCPUs (AMD EPYC).", "r²SCAN single point (36 atoms, 100 k-points, spin-polarised, light settings): 4 s on one H100 GPU.", "r²SCAN relaxation (18 atoms, 175 k-points, 5 steps): 10 s on 16 vCPUs (Intel Xeon 6975P-C).", "r²SCAN single point with band energies (18 atoms, 200 k-points, bands at 78 k-points): 35 s on 4 vCPUs (Intel Xeon 6975P-C).", "r²SCAN single point with density of states (18 atoms, 96 k-points, 768-point k-mesh for the density of states): 20 s on 4 vCPUs (Intel Xeon 6975P-C).", "r²SCAN+SOC single point with density of states (18 atoms, 96 k-points, 768-point k-mesh for the density of states): 49 s on 16 vCPUs (AMD EPYC).", "Together these used 66 vCPU-minutes and 4 s of an H100."]}}